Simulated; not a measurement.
{"step": "Ir(acac)* + O* → Ir* + CH3C(O)2CHC(CH3)O*", "abbreviations": {"acac": "acetylacetonate, C5H7O2"}, "face": "Ir(211)", "about": "Part of a network of reactions for the thermal atomic layer deposition of Ir on itself. The slab was cut from the crystal at rev-vdW-DF2's lattice (a = 3.859 Å), and is 8.5 Å thick, with its lowest 50% of atoms held. It has (111) terraces three atoms wide, between (100) steps. In rev-vdW-DF2's tests of this slab with Cl, CO and an adatom, a finer k-mesh than the energies' moved an energy of adsorption by up to 0.008 eV (0.4%), a wider cell (where the site was the same) by 0.009 eV (0.5%), and more held layers by 0.02 eV (1.2%), where the percentages are of those energies' mean size.", "method": "Plane-wave PAW DFT in our DFT code. rev-vdW-DF2 made the structures and vibrations, from starts that learned potentials proposed, and r²SCAN+rVV10, optB88-vdW and RPBE are single points on those structures. optB88-vdW is close kin to rev-vdW-DF2, so their agreement shows little, and RPBE has no dispersion, so it binds large fragments too weakly. A star marks what is adsorbed. Each fragment is alone in its cell on a clean face, where a film that grows is crowded and rough. Energies are electronic, with no zero-point energy unless they say so. The slab is Ir72, with its lowest 36 atoms held, in a cell of 1.09 nm² by 25 Å, with a dipole correction. Its k-mesh is 2×2 shifted for structures and 3×3 shifted for energies, which are extrapolated from a Gaussian smearing of 0.2 eV. Each energy had a search for lower electronic states. rev-vdW-DF2's also tested for a magnet, and the other methods have spin only where it found one. Wavenumbers are with the slab held still, so by the reduced mass the stretch of a bond to one of its atoms is too low, by up to about half where that atom is much the lighter. Reactants and products are each at their lowest found, and apart, from runs that aren't among those timed here. Atoms count as bonded within 1.22 times the sum of their covalent radii plus 0.1 Å, and hollows of different stacking aren't told apart.", "search": "The learned potential PET-MAD began 64 scans, and refined the lowest. Another learned potential climbed from 32 copies of the lowest tops. DFT tried 1 of the lowest paths, and a lower one may exist. Moves between sites and conformers are taken to be faster than the step. One calculator jumped between all these structures, which is the likely cause of any warning on its trajectory's energy.", "known_errors": ["Against 15 barriers of small molecules on Ru, Rh, Ir and NiAl, derived from measurements (three are those of functionals that match molecular beams, one of them RPBE), the mean absolute error was 0.41 eV (46% of the mean size) in rev-vdW-DF2, 0.50 (55%) in r²SCAN+rVV10, 0.35 (39%) in optB88-vdW and 0.16 (18%) in RPBE. On average rev-vdW-DF2 put the 7 from the gas 0.56 eV (77%) too low, the 5 splittings on the surface 0.29 eV (31%) too low and the 3 recombinations 0.28 eV (22%) too high. In rev-vdW-DF2, 29 differences between them of over 0.2 eV (0.87 on average) were 58% off, and 86% had the right sign. So rev-vdW-DF2 missed our pass mark (0.2 eV and 25%, with differences under 50% off and 85% right in sign). RPBE met it. Trends between faces are barely tested. No measured case had a halogen, a precursor or a large ligand, or was on Mo or a silicide.", "In all 26 whole reactions that were checked against tabulated enthalpies (of metal halides, carbonyls and RuO₄), all four methods put the way from the gaseous precursor to the film too far uphill, by a mean 1.6 to 1.9 eV a molecule (47% to 57% of the mean size). Their spread doesn't show this error, and how it's shared among the steps is unknown.", "A random 162 steps were searched again on PET-MAD alone, about three times as hard and from another seed. In rev-vdW-DF2 its top was over 0.1 eV lower (about 14% of a typical barrier) in 24, and that much higher in 11. Only 10 of the lower ones were converged saddles that lead to the products, and those were at most 0.5 eV lower.", "As a test of the program alone, VASP made r²SCAN+rVV10 single points on the same structures for 1099 steps of smaller fragments without spin. Its barriers differed from our DFT code's by a mean 0.004 eV (0.6% of their mean size), and by at most 0.03."], "outcome": "On the lowest proposed path DFT couldn't converge this step's saddle, so the barrier is only an estimate, which may be too high or too low. The top is no stationary point: DFT relaxed it with its reacting coordinates held where PET-MAD's path was highest, and with springs on any other bond within the adsorbate that was about to part. ", "reaction_energy_eV": {"rev-vdW-DF2": 1.02, "r²SCAN+rVV10": 1.13, "optB88-vdW": 1.04, "RPBE": 1.19, "range": "0.17 eV, 16% of their mean size (0.11 eV without RPBE)", "signs": "agree"}, "in_rev-vdW-DF2": {"apart": {"Ir(acac)*": "Ir to 5 Ir; C to 1 Ir (×2); O to 1 Ir", "O*": "O to 2 Ir", "Ir*": "Ir to 5 Ir", "CH3C(O)2CHC(CH3)O*": "C to 1 Ir (×2); O to 1 Ir (×3)"}, "at_the_top": {"bonds_to_the_slab_Å": {"Ir1–Ir(s)": [2.56, 2.61, 2.64, 2.65, 2.66], "C8–Ir(s)": [2.18], "C10–Ir(s)": [2.23], "O15–Ir(s)": [1.99], "O16–Ir(s)": [2.13]}, "own_bonds_Å": {"C2–C6": 1.5, "C6–O7": 1.23, "C6–C8": 1.53, "C8–C10": 1.46, "C10–C11": 1.51, "C10–O15": 1.35, "Ir1–O16": 1.84}, "bader_charge_e": -0.68, "bader_charges_e": {"Ir1": 0.45, "C2": -0.0, "C6": 0.96, "O7": -1.09, "C8": -0.14, "C10": 0.53, "C11": 0.03, "O15": -0.95, "O16": -0.72}, "work_function_eV": {"clean": 5.53, "with_it": 5.2}, "d_band_centre_of_the_bonded_atoms_when_clean_eV": -2.05, "largest_move_of_a_slab_atom_Å": 0.23}}, "run_times": ["a search for a fragment's poses with the learned potential PET-MAD (87 atoms): 774 s on 16 vCPUs (AMD EPYC).", "a search for a step's saddles with the learned potential PET-MAD (88 atoms): 3,556 s on 16 vCPUs (AMD EPYC).", "rev-vdW-DF2 search for a saddle and its ends in our DFT code, with the learned potential PET-MAD choosing the steps (88 atoms): 5,962 s on 16 vCPUs (AMD EPYC).", "rev-vdW-DF2 relaxation of a slab in our DFT code (72 atoms): 37 s on 16 vCPUs (AMD EPYC).", "rev-vdW-DF2 single point on a slab in our DFT code, with a search for lower electronic states, 3 runs (72 to 88 atoms): 23 to 623 s each on 16 vCPUs (AMD EPYC).", "r²SCAN+rVV10 single point on a slab in our DFT code, with a search for lower electronic states, 2 runs (72 to 88 atoms): 120 to 256 s each on 16 vCPUs (AMD EPYC).", "optB88-vdW single point on a slab in our DFT code, with a search for lower electronic states, 2 runs (72 to 88 atoms): 48 to 69 s each on 16 vCPUs (AMD EPYC).", "RPBE single point on a slab in our DFT code, with a search for lower electronic states, 2 runs (72 to 88 atoms): 37 to 58 s each on 16 vCPUs (AMD EPYC).", "searches for saddles and their ends with a learned potential, and not DFT (88 atoms): 40 s on one shared H100.", "rev-vdW-DF2 force constants of an adsorbate by finite differences in our DFT code, 3 runs (88 atoms): 747 to 973 s each on 16 vCPUs (AMD EPYC)."]}